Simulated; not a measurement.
{"material": "amorphous Ge₅₀Te₅₀", "family": "infrared chalcogenide glasses", "design": {"base": "Te", "second": "Ge", "second_percent": 50, "third": null, "third_percent": 0, "fourth": null, "fourth_percent": 0}, "nominal_atomic_percent": {"Ge": 50.0, "Te": 50.0}, "method": "One cell of this glass, which learned potentials quenched from the melt and DFT then relaxed. One cell's values scatter about the glass's. The melts were cooled under a load, which was chosen to bring six trial glasses near their measured densities. So fast a quench leaves more disorder than a real glass has, and the composition may really crystallise or unmix. The cells were relaxed in r²SCAN+rVV10 at one k-point, without spin, first by VASP and then more tightly by our DFT code, which moved this cell's atoms by up to 0.76 Å. The density, the neighbours, the spectrum and HSE06's levels are our DFT code's, of the cells as it left them. The moduli, the formation energy and any dielectric constant are VASP's, of the cells as VASP had left them. A cell counts as relaxed if no force is over 0.15 eV/Å. A learned potential proposes how the ions follow a strain or a field, and directions in which it slides are pinned. That can leave one cell's modulus a fifth too high. The moduli are Voigt's averages, an upper bound. Neighbours are counted within 0.4 Å of the sum of their covalent radii but not across four-membered rings, and their means are over the atoms. The mean bond length averages each kind of bond's median. The formation energy is from the elements' crystals and molecules, whose runs had their own cutoff and k-meshes, with no correction. The electrons' responses are plain r²SCAN's. The spectrum is our DFT code's, of independent electrons on a 2×2×2 mesh, with the empty bands raised by HSE06's shift. Tauc's line is fitted where α is 100,000 to 400,000 per cm. The index is at 1550 nm, from that spectrum alone. The index leaves out the defects' absorption, below the Tauc gap or under 0.25 eV in r²SCAN. A nearly gapless cell's index can be a fifth from the others'. In plain r²SCAN this cell's gap is 0.37 eV at Γ, but 0.04 eV on the spectrum's mesh, so a gap at Γ overstates its band gap.", "check_against_measurements": {"summary": "Against measurements on chalcogenide films and glasses, this method's mean error, and its root-mean-square error in a change, were: density 3% low and 4% (32 cases, and 1 with no value); Young's modulus 14% low and 20% (32 cases); index 7% high and 11% (18 cases); dielectric constant κ 4% high and 24% (8 cases, and 2 with no value); Tauc gap 22% low and 29% (27 cases). Over amorphous materials of all sorts, they were 1% high and 2% for 50 bond lengths, and 1% high and 13% for 53 coordination numbers. Between like materials the Tauc gap did no better than predicting no change. There were too few cases to judge dielectric constant κ. No formation energy or thermal conductivity was compared. The check didn't have our DFT code's relaxation, spectra and levels, so the errors with those are untested.", "properties": {"density": {"bar": "met", "least_change_taken_as_resolved": "10%"}, "Young's modulus": {"bar": "missed, with an error in a change of 20%, against a bar of 13% and 44% for predicting no change", "least_change_taken_as_resolved": "22%"}, "refractive index": {"bar": "missed, with an error in a change of 11%, against a bar of 3.5% and 22% for predicting no change", "least_change_taken_as_resolved": "13%"}, "mean bond length": {"bar": "missed, with an error in a change of 2.7% among films, against a bar of 2% and 22% for predicting no change", "least_change_taken_as_resolved": "4%"}, "mean coordination number": {"bar": "missed, with an error in a change of 13% (15% among films), against a bar of 10% and 69% for predicting no change", "least_change_taken_as_resolved": "17%"}}, "failed": {"Tauc gap, between like materials": "an error in a change of 29%, against a bar of 9% and 24% for predicting no change"}}, "atoms_in_the_cell": {"Ge": 50, "Te": 50}, "density_g_per_cm3": 5.65, "youngs_modulus_gpa": null, "mean_coordination": 3.06, "mean_bond_length_angstrom": 2.715, "formation_energy_ev_per_atom": 0.071, "refractive_index": 4.603, "tauc_gap_ev": 0.515, "bulk_modulus_gpa": null, "shear_modulus_gpa": null, "hse06_gap_between_levels_at_gamma_ev": 0.496, "failures": ["It gave no response to a field. As VASP had left it, its gap in r²SCAN is under 0.25 eV, which is too narrow for a finite field."], "structure_from_the_learned_potential": {"cubic_cell_side_angstrom": 14.274, "positions_angstrom": {"Ge": [[12.263, 7.885, 11.346], [1.838, 10.908, 3.783], [5.854, 12.688, 0.219], [0.285, 8.774, 11.126], [2.646, 6.659, 4.844], [13.005, 0.809, 11.436], [4.632, 11.6, 6.228], [2.21, 12.962, 9.592], [14.244, 14.199, 9.411], [9.042, 11.722, 7.39], [9.754, 2.387, 10.138], [11.065, 5.799, 0.766], [4.405, 7.623, 12.388], [14.055, 5.072, 5.638], [9.375, 13.177, 0.267], [9.545, 10.825, 3.097], [11.296, 11.505, 13.592], [3.603, 7.126, 9.917], [11.461, 3.194, 1.471], [12.224, 12.915, 8.807], [3.45, 13.282, 0.868], [7.151, 2.637, 7.299], [2.071, 0.443, 6.146], [7.975, 3.891, 13.471], [13.333, 3.963, 8.078], [1.945, 5.297, 12.537], [0.841, 4.182, 2.017], [12.885, 6.86, 13.596], [5.973, 6.409, 6.876], [13.656, 14.216, 0.423], [5.601, 13.889, 6.621], [10.432, 6.297, 4.601], [5.333, 13.51, 10.369], [9.575, 5.698, 7.379], [12.687, 12.615, 2.143], [14.052, 8.643, 3.94], [4.044, 5.43, 0.694], [4.352, 2.189, 12.731], [8.006, 8.675, 5.206], [3.855, 9.347, 2.424], [1.048, 1.531, 13.068], [8.472, 8.287, 13.448], [1.741, 0.218, 3.623], [5.707, 10.517, 10.442], [9.537, 1.768, 7.737], [8.403, 1.553, 12.219], [5.111, 1.493, 2.936], [10.558, 9.246, 8.086], [1.927, 10.508, 10.283], [7.957, 4.454, 1.68]], "Te": [[12.13, 10.092, 1.476], [12.162, 3.321, 10.562], [0.865, 8.25, 13.643], [10.759, 13.787, 6.703], [14.117, 1.383, 7.213], [7.078, 12.394, 12.134], [3.698, 10.316, 12.266], [8.983, 6.911, 2.237], [12.923, 10.487, 8.352], [1.979, 11.047, 1.069], [2.336, 2.991, 11.019], [1.03, 6.392, 10.13], [4.925, 7.909, 5.02], [6.814, 8.105, 11.251], [10.679, 13.611, 10.799], [3.975, 1.453, 7.583], [10.356, 9.71, 11.801], [13.672, 12.265, 12.739], [5.558, 4.775, 12.81], [11.167, 3.507, 6.529], [7.658, 10.869, 1.096], [1.867, 7.459, 2.464], [12.874, 6.167, 3.325], [6.139, 1.828, 10.684], [7.081, 0.871, 4.855], [11.298, 1.148, 13.975], [8.249, 4.504, 9.409], [13.876, 4.381, 13.584], [5.426, 7.835, 0.846], [7.545, 4.742, 5.611], [2.603, 2.427, 0.905], [0.709, 7.563, 6.379], [7.608, 8.214, 7.852], [2.21, 4.09, 4.792], [7.624, 11.362, 5.128], [3.378, 9.3, 8.439], [5.543, 4.296, 2.717], [2.833, 13.816, 12.561], [10.279, 13.434, 2.875], [14.015, 12.64, 4.398], [7.433, 13.612, 8.535], [2.017, 12.194, 7.008], [9.438, 2.925, 3.144], [3.941, 12.72, 3.86], [4.282, 5.141, 8.332], [10.848, 8.941, 5.348], [13.422, 2.279, 3.003], [6.75, 0.828, 0.822], [11.701, 6.865, 8.976], [9.676, 5.756, 12.655]]}}, "structure_relaxed_by_dft": {"cubic_cell_side_angstrom": 14.33, "positions_angstrom": {"Ge": [[12.253, 8.017, 11.402], [2.009, 10.915, 3.883], [5.91, 12.663, 0.246], [0.262, 8.902, 11.212], [2.536, 6.853, 4.867], [13.349, 0.845, 11.327], [5.168, 11.498, 6.338], [2.558, 13.43, 9.1], [0.223, 0.157, 9.208], [9.333, 11.908, 7.514], [9.853, 2.313, 10.144], [10.91, 5.837, 0.687], [4.295, 7.685, 12.279], [13.985, 5.419, 5.892], [9.619, 13.554, 14.316], [9.437, 10.705, 2.879], [11.364, 11.673, 13.459], [3.426, 7.212, 9.844], [11.807, 3.311, 1.559], [12.587, 13.094, 8.594], [3.519, 13.357, 0.911], [7.211, 2.685, 7.405], [2.378, 14.187, 5.33], [8.068, 3.833, 13.516], [13.358, 4.051, 8.247], [2.022, 5.462, 12.704], [0.799, 4.141, 2.583], [12.763, 6.899, 13.663], [5.955, 6.537, 7.005], [13.737, 14.032, 0.595], [5.82, 13.899, 6.717], [10.278, 6.012, 4.468], [5.54, 13.39, 10.399], [9.454, 5.849, 7.612], [12.533, 12.418, 2.183], [13.862, 8.591, 3.616], [4.053, 5.197, 0.599], [4.464, 2.005, 12.996], [8.104, 8.774, 5.271], [3.816, 9.278, 2.352], [0.944, 1.478, 13.238], [8.422, 8.319, 13.354], [1.108, 0.403, 2.647], [5.762, 10.537, 10.479], [9.659, 1.848, 7.677], [8.466, 1.447, 12.207], [5.154, 1.407, 2.986], [10.696, 9.355, 8.186], [1.846, 10.786, 10.325], [8.029, 4.467, 1.662]], "Te": [[11.744, 10.013, 1.27], [12.248, 3.291, 10.707], [0.444, 8.553, 13.847], [10.97, 13.971, 6.57], [0.024, 1.756, 7.196], [7.224, 12.269, 12.247], [3.735, 10.33, 12.291], [8.872, 7.019, 2.159], [13.089, 10.556, 8.434], [2.061, 11.095, 1.136], [2.396, 3.075, 11.394], [0.943, 6.431, 10.313], [4.877, 7.961, 5.04], [6.732, 8.034, 11.183], [11.094, 13.733, 10.716], [3.799, 1.129, 7.352], [10.316, 9.834, 11.71], [13.915, 12.298, 12.881], [5.673, 4.645, 12.828], [11.183, 3.784, 6.641], [7.104, 10.648, 1.461], [1.838, 7.358, 2.387], [12.78, 6.017, 3.327], [6.069, 1.685, 10.817], [7.154, 0.971, 4.935], [11.529, 1.155, 14.144], [8.248, 4.468, 9.546], [14.083, 4.582, 13.926], [5.218, 7.68, 0.581], [7.485, 4.813, 5.717], [2.464, 2.326, 1.276], [0.563, 8.025, 6.193], [7.62, 8.387, 7.918], [2.092, 4.305, 5.251], [7.789, 11.462, 5.322], [3.273, 9.451, 8.461], [5.589, 4.237, 2.66], [2.811, 13.882, 12.672], [10.092, 13.356, 2.715], [13.847, 12.084, 4.414], [7.675, 13.736, 8.673], [1.821, 12.033, 6.93], [9.641, 3.114, 3.201], [4.261, 12.645, 4.026], [4.392, 5.149, 8.561], [10.856, 8.777, 5.461], [13.488, 2.12, 3.537], [6.772, 0.822, 0.836], [11.765, 6.953, 9.065], [9.633, 5.832, 12.625]]}}, "structure_as_vasp_had_left_it": {"cubic_cell_side_angstrom": 14.364, "positions_angstrom": {"Ge": [[12.292, 7.975, 11.375], [2.063, 11.026, 3.858], [5.852, 12.694, 0.174], [0.274, 8.853, 11.206], [2.582, 6.848, 4.893], [13.245, 0.825, 11.436], [4.86, 11.675, 6.349], [2.321, 13.131, 9.522], [0.075, 14.339, 9.369], [9.215, 11.851, 7.5], [9.868, 2.294, 10.154], [10.972, 5.831, 0.643], [4.34, 7.687, 12.46], [13.994, 5.457, 5.786], [9.377, 13.255, 0.324], [9.536, 10.774, 3.151], [11.328, 11.556, 13.661], [3.57, 7.197, 9.943], [11.784, 3.255, 1.464], [12.452, 13.014, 8.751], [3.452, 13.401, 0.958], [7.279, 2.641, 7.328], [2.139, 0.377, 5.838], [8.031, 3.835, 13.541], [13.462, 4.01, 8.179], [2.002, 5.347, 12.692], [0.815, 4.232, 2.386], [12.822, 6.881, 13.623], [6.008, 6.449, 6.992], [13.616, 14.163, 0.42], [5.733, 14.029, 6.639], [10.388, 6.181, 4.467], [5.461, 13.509, 10.33], [9.548, 5.786, 7.523], [12.622, 12.551, 2.141], [14.091, 8.689, 3.635], [4.117, 5.32, 0.725], [4.394, 2.043, 12.904], [8.049, 8.753, 5.325], [3.869, 9.379, 2.4], [0.953, 1.532, 13.329], [8.425, 8.286, 13.446], [1.243, 0.39, 3.256], [5.776, 10.566, 10.479], [9.706, 1.79, 7.697], [8.432, 1.451, 12.205], [5.215, 1.329, 2.978], [10.712, 9.323, 8.219], [1.913, 10.637, 10.28], [8.064, 4.474, 1.666]], "Te": [[12.017, 10.03, 1.49], [12.3, 3.271, 10.627], [0.497, 8.511, 13.83], [10.952, 13.875, 6.663], [14.26, 1.457, 7.204], [7.161, 12.381, 12.179], [3.735, 10.381, 12.288], [8.972, 7.04, 2.149], [13.109, 10.552, 8.359], [2.02, 11.13, 1.122], [2.327, 2.992, 11.262], [1.011, 6.404, 10.312], [4.939, 7.923, 5.07], [6.746, 8.082, 11.267], [10.957, 13.72, 10.841], [4.019, 1.566, 7.257], [10.358, 9.751, 11.828], [13.793, 12.252, 12.896], [5.617, 4.693, 12.911], [11.279, 3.662, 6.61], [7.634, 10.873, 1.105], [1.938, 7.394, 2.388], [12.857, 6.231, 3.258], [6.079, 1.765, 10.747], [7.241, 0.902, 4.86], [11.294, 1.104, 14.195], [8.297, 4.452, 9.472], [14.026, 4.507, 13.901], [5.441, 7.925, 0.707], [7.591, 4.791, 5.659], [2.582, 2.595, 1.096], [0.631, 7.986, 6.268], [7.649, 8.294, 7.963], [2.039, 4.309, 5.133], [7.694, 11.435, 5.296], [3.344, 9.376, 8.432], [5.658, 4.213, 2.696], [2.708, 13.914, 12.752], [10.249, 13.425, 2.949], [14.088, 12.578, 4.325], [7.603, 13.763, 8.603], [2.017, 12.308, 6.984], [9.682, 3.11, 3.184], [4.233, 12.721, 3.93], [4.373, 5.119, 8.501], [10.828, 8.881, 5.444], [13.566, 2.261, 3.477], [6.832, 0.765, 0.796], [11.814, 6.898, 9.044], [9.652, 5.775, 12.632]]}}, "notes_on_the_results": {"why_null": "Values of youngs_modulus_gpa, bulk_modulus_gpa and shear_modulus_gpa that aren't known to be sound are left out."}, "run_times": ["melt and quench on a learned NEP in LAMMPS, and an anneal on PET-MAD-S 1.6, 6 runs (100 atoms): 728 to 1,445 s each on 4 vCPUs (AMD EPYC, Intel Xeon).", "r²SCAN+rVV10 relaxation in our DFT code, 6 runs (100 atoms): 80 to 363 s each on 8 vCPUs (Intel Xeon).", "r²SCAN optical spectrum and HSE06 levels in our DFT code, 6 runs (100 atoms): 109 to 497 s each on 16 vCPUs (AMD EPYC, Intel Xeon)."]}